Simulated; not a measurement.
{"fragment": "CH3CH2CH2C", "formula": "C4H7", "face": "Mo₃Si(110)", "about": "Part of a network of reactions for the thermal atomic layer deposition of Mo3Si on itself. The slab was cut from the crystal at rev-vdW-DF2's lattice (a = 4.891 Å), and is 6.7 Å thick, with its lowest 44% of atoms held and Si outermost. In rev-vdW-DF2 it had the lowest surface energy of 15 endings of 5 low-index faces that aren't polar, each in its smallest cell, at chemical potentials midway between those of the film's equilibria with its two neighbouring solids. In rev-vdW-DF2's tests of this slab with Cl, CO and an adatom, a finer k-mesh than the energies' moved an energy of adsorption by up to 0.008 eV (0.5%), a wider cell (where the site was the same) by 0.005 eV (0.3%), and more held layers by 0.05 eV (3.1%), where the percentages are of those energies' mean size.", "method": "Plane-wave PAW DFT. rev-vdW-DF2 made the structures and vibrations, from starts that learned potentials proposed, and r²SCAN+rVV10, optB88-vdW and RPBE are single points on those structures. optB88-vdW is close kin to rev-vdW-DF2, so their agreement shows little, and RPBE has no dispersion, so it binds large fragments too weakly. A star marks what is adsorbed. Each fragment is alone in its cell on a clean face, where a film that grows is crowded and rough. Energies are electronic, with no zero-point energy unless they say so. The slab is Mo48Si24, with its lowest 32 atoms held, in a cell of 1.35 nm² by 25 Å, with a dipole correction. Its k-mesh is 2×2 shifted for structures and 3×3 shifted for energies, which are extrapolated from a Gaussian smearing of 0.2 eV. Each energy had a search for lower electronic states. rev-vdW-DF2's also tested for a magnet, and the other methods have spin only where it found one. Free molecules and solids were relaxed in rev-vdW-DF2 too, in cells and meshes of their own, and each method has one cutoff for them and the slab. Atoms count as bonded within 1.22 times the sum of their covalent radii plus 0.1 Å, and hollows of different stacking aren't told apart. Wavenumbers are with the slab held still, so by the reduced mass the stretch of a bond to one of its atoms is too low, by up to about half where that atom is much the lighter.", "search": "The learned potential PET-MAD relaxed 112 starts, which were made by docking it at random sites. It then tried 64 changes to the lowest. Another learned potential relaxed 144 more starts. DFT relaxed 5 of the proposed structures.", "known_errors": ["Against 9 binding energies of H, O and small molecules on Ru, Rh and Ir, derived from measurements, the mean absolute error was 0.33 eV (29% of the mean size) in rev-vdW-DF2, 0.49 (43%) in r²SCAN+rVV10, 0.33 (29%) in optB88-vdW and 0.29 (25%) in RPBE. In rev-vdW-DF2, all of them were too strong. RPBE's error is mostly that of NH₃ and two alkanes, which it binds too weakly or not at all. In rev-vdW-DF2, 7 differences between them of over 0.2 eV (0.61 on average) were 25% off, and 100% had the right sign. So rev-vdW-DF2 missed our pass mark (0.2 eV and 25%, with differences under 50% off and 85% right in sign). Trends between faces are barely tested. No measured case had a halogen, a precursor or a large ligand, or was on Mo or a compound.", "A random 75 early fragments were searched again, about three times as hard and from another seed. In rev-vdW-DF2 that found a state over 0.1 eV lower (3% of a mean formation energy) in 6 of them, by at most 0.8 eV. The larger ones among them had had about 50 to 65 starts on PET-MAD, where later ones have 112."], "formation_energy_eV": {"reaction": "4 CH4(g) → CH3CH2CH2C* + 4.5 H2(g)", "rev-vdW-DF2": 2.88, "r²SCAN+rVV10": 3.33, "optB88-vdW": 2.86, "RPBE": 4.08, "range": "1.22 eV, 37% of their mean size (0.47 eV without RPBE)", "signs": "agree"}, "in_rev-vdW-DF2": {"bonded": "C to 2 Mo and 1 Si", "bonds_to_the_slab_Å": {"C1–Si(s)": [1.91], "C1–Mo(s)": [2.11, 2.23]}, "own_bonds_Å": {"C1–C2": 1.51, "C2–C5": 1.54, "C5–C8": 1.53}, "bader_charge_e": -1.12, "bader_charges_e": {"C1": -1.2, "C2": 0.07, "C5": 0.06, "C8": 0.02}, "work_function_eV": {"clean": 4.7, "with_it": 4.52}, "d_band_centre_of_the_bonded_atoms_when_clean_eV": -0.28, "largest_move_of_a_slab_atom_Å": 0.11, "wavenumbers_cm-1": "37 72 97 142 175 257 331 338 361 503 754 824 856 996 1038 1062 1088 1198 1235 1291 1319 1358 1399 1425 1441 1446 2877 2904 2920 2926 2952 2984 2999", "poses_and_their_eV_above_it_on_the_structures_mesh": [["C to 2 Mo and 1 Si", 0.0], ["C to 2 Mo and 1 Si", 0.03]], "structure_Å": "C1 0.00 0.00 0.95; C2 -0.19 -0.12 2.44; H3 0.56 -0.82 2.86; H4 -1.17 -0.59 2.63; C5 -0.12 1.21 3.22; H6 -0.42 1.00 4.26; H7 -0.88 1.89 2.80; C8 1.25 1.88 3.20; H9 2.03 1.21 3.57; H10 1.25 2.78 3.84; H11 1.53 2.20 2.19; Mo(s) -0.01 -1.66 -0.54; Mo(s) -0.81 1.25 -0.55; Si(s) 1.63 0.43 0.05"}, "run_times": ["a search for a fragment's poses with the learned potential PET-MAD (83 atoms): 482 s on 16 vCPUs (AMD EPYC).", "relaxations with a learned potential, and not DFT (83 atoms): 21 s on one shared H100.", "rev-vdW-DF2 relaxation of a slab, 6 runs (72 to 83 atoms): 31 to 628 s each on 16 vCPUs (AMD EPYC, Intel Xeon).", "rev-vdW-DF2 single point on a slab, with a search for lower electronic states, 3 runs (72 to 83 atoms): 15 to 499 s each on 16 vCPUs (AMD EPYC, Intel Xeon).", "r²SCAN+rVV10 single point on a slab, with a search for lower electronic states, 2 runs (72 to 83 atoms): 108 to 163 s each on 16 vCPUs (AMD EPYC).", "optB88-vdW single point on a slab, with a search for lower electronic states, 2 runs (72 to 83 atoms): 43 to 51 s each on 16 vCPUs (AMD EPYC).", "RPBE single point on a slab, with a search for lower electronic states, 2 runs (72 to 83 atoms): 35 to 118 s each on 16 vCPUs (AMD EPYC, Intel Xeon).", "rev-vdW-DF2 force constants of an adsorbate by finite differences in the DFT code, 2 runs (83 atoms): 547 to 1,394 s each on 16 vCPUs (AMD EPYC, Intel Xeon)."]}